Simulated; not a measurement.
{"formula": "KLi4Ag3Cl12", "space_group": "Im-3", "property": "Bader charges", "method": {"name": "r²SCAN, with Bader's analysis of the density", "program": "our DFT code", "known_error": "In our tests on over 100 crystals, our DFT code's and VASP's mean charges of an element differed by 0.01 e in the median, and by about 0.3 e at most, in perchlorates, where our DFT code's match a calculation with all the electrons."}, "notes": ["A Bader charge is not an oxidation state: in a salt it's usually smaller, and in an alloy it also counts how the atoms share the space.", "Our own script averages the atoms' charges, and gives any maximum of the density on a bond between two like atoms of a non-metal or metalloid to those atoms.", "Electrons between the atoms, as in an electride, count as an atom's unless the density has a maximum there.", "The remaining notes are on the crystal's structure and ground state.", "Without a U, r²SCAN can turn an insulating oxide or halide with moments into a metal.", "r²SCAN can give a metal moments that are too large, or that the real one lacks, and can choose the wrong order."], "caution": "The crystal's structure or ground state is in some doubt; see the notes after the results.", "structure": {"cell": {"a": 9.486}, "sites": [["K", "2a", 0, 0, 0], ["Li", "8c", 0.25, 0.25, 0.25], ["Ag", "6b", 0, 0.5, 0.5], ["Cl", "24g", 0, 0.175, 0.3149]], "relaxed_in": "r²SCAN", "starting_structure": "a calculated one from the Alexandria database"}, "values": {"mean_charges_e": {"K": 0.88, "Li": 0.91, "Ag": 0.89, "Cl": -0.6}, "mean_basin_volumes_Å3": {"K": 20.8, "Li": 3.6, "Ag": 18.1, "Cl": 28.1}}, "ground_state": {"method": "r²SCAN", "program": "our DFT code", "energy_above_hull_meV_per_atom": 20, "magnetic_order": "ferromagnetic", "kind_of_order_is_decided_in_this_method": false}, "notes_on_the_results": {"notes": ["The remaining notes are on the crystal's structure and ground state.", "The magnetic order is undecided, since the lowest states are too close to rank with confidence.", "The ground state's Fermi level lies less than 0.1 eV above a gap of about 0.8 eV, with 2 electrons between them for every 20 atoms, and less than 0.1 eV below a gap of about 0.4 eV, with 1 hole between them for every 20 atoms."]}, "run_times": {"this_property": ["Our DFT code, r²SCAN single point with Bader charges (20 atoms, 6×6×6 k-mesh, spin-polarised): 29 s on 16 vCPUs (Intel Xeon)."]}}